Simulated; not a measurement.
{"formula": "Ga2SiS", "space_group": "I-42d", "property": "refractive index and optical absorption", "method": {"name": "r²SCAN by independent particles, moved to HSE06's gap, without excitons, local fields, phonons or spin–orbit coupling", "program": "dft", "known_error": "In our tests on 54 crystals with direct gaps over 1.2 eV, it missed the refractive index measured below the gap by 3% on average, while Abbe numbers were about a quarter too high, and absorption near the edge was often only half the measured."}, "notes": ["The onsets share the error of HSE06's gap. In our tests on 150 semiconductors to which it gave 1 to 4 eV, HSE06 missed the measured gap by 0.3 eV on average, and was up to about 1 eV too narrow in ionic ones.", "The remaining notes are on the crystal's structure and ground state.", "The gap in r²SCAN is typically 20 to 30% too narrow, by our tests."], "values": {"refractive_index_at_long_wavelengths": 3.1, "electronic_permittivity": 9.61, "refractive_index_at_589_nm": 3.63, "refractive_index_at_589_nm_by_polarisation": {"across c": 3.55, "along c": 3.79}, "birefringence_at_long_wavelengths": 0.095, "birefringence_at_589_nm": 0.24, "abbe_number": null, "onset_of_direct_absorption_at_1_per_μm_eV": 2.28, "onset_above_band_gap_eV": 0.16, "onset_of_direct_absorption_at_10_per_μm_eV": 2.68, "direct_absorption_at_589_nm_per_μm": 0, "efficiency_of_an_ideal_solar_cell_0.5_μm_thick_by_direct_absorption_percent": 15.4}, "structure": {"cell": {"a": 5.536, "c": 11.236}, "sites": [["Ga", "8d", 0.2392, 0.25, 0.125], ["Si", "4a", 0, 0, 0], ["S", "4b", 0, 0, 0.5]], "relaxed_in": "r²SCAN", "starting_structure": "a calculated one from the Alexandria database"}, "ground_state": {"method": "r²SCAN", "program": "dft", "energy_above_hull_meV_per_atom": 51, "magnetic_order": "none"}, "notes_on_the_results": {"notes": ["Every transition is moved up by 0.39 eV, which makes the least direct gap 2.26 eV, as in HSE06. The band gap in HSE06 is 2.12 eV, and without phonons nothing is absorbed between the two.", "The transition across r²SCAN's least direct gap, at Γ, is allowed: its Kane energy 2|p|²/m is 4.29 eV, as a mean over polarisations (0.00 across c and 13 along c). Another strong transition lies only 0.04 eV higher, and isn't counted.", "The polarisations' onsets lie close together: their spread, from where one reaches 1 per μm to where all do, is 0.07 eV.", "Up to 9 eV, the mean ε₂, smoothed, has peaks of 12 at 3.1 eV, 15 at 4.1 eV and 11 at 6.2 eV.", "The mean index rises by 0.6234 from 656 to 486 nm, for an Abbe number of 4.2, which doesn't count, since the crystal absorbs at or near those wavelengths.", "Sunlight (AM1.5G) offers 12.2 mA/cm² above the band gap of 2.12 eV, of which a film 500 nm thick on a mirror, with no reflection at its front, absorbs 9.3 by direct transitions. With only the radiative loss of a perfect absorber with that gap, a film's efficiency would be 15.4%."]}, "run_times": {"this_property": ["HSE06 single point with band energies (8 atoms, 75 k-points, bands at 2 k-points): 16 s on 16 vCPUs (AMD EPYC).", "r²SCAN single point with independent-particle optics, 2 runs (8 atoms, 5×5×5 k-mesh): 10 s (1 k-point for the optics, 14 empty bands) and 60 s (34 empty bands) on 4 vCPUs (AMD EPYC).", "Together these used 8.9 vCPU-minutes."]}}